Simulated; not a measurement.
{"formula": "NaCd6F12", "space_group": "R-3", "property": "electric field gradients and quadrupole couplings", "method": {"name": "r²SCAN", "program": "dft", "known_error": "In our tests on 74 crystals, 83 quadrupole couplings of various elements lay typically 10% from the measured ones, and within 25% four times in five, though small ones can be far off."}, "notes": ["The gradients are for atoms at rest. Vzz is the tensor's principal value of largest size. A coupling is the size of eQVzz/h, for the isotope's tabulated quadrupole moment Q (Stone, IAEA, INDC(NDS)-0833, 2021). A site's number counts its element's sites in the structure's order."], "caution": "Some of these results are doubtful; see the notes after them.", "values": {"sites": {"Na": {"Vzz_1e21_V_per_m2": 1.3, "asymmetry": 0.0, "Vzz_axis": "along c", "isotope": "23Na", "quadrupole_coupling_size_MHz": 3.26, "highest_NQR_line_MHz": 1.63}, "Cd": {"Vzz_1e21_V_per_m2": 2.44, "asymmetry": 0.72}, "F1": {"Vzz_1e21_V_per_m2": -2.55, "asymmetry": 1.0}, "F2": {"Vzz_1e21_V_per_m2": -4.08, "asymmetry": 0.73}}}, "structure": {"cell": {"a": 10.121, "c": 9.224}, "sites": [["Na", "3a", 0, 0, 0], ["Cd", "18f", 0.0513, 0.2599, 0.655], ["F", "18f", 0.0384, 0.2177, 0.3958], ["F", "18f", 0.0402, 0.2188, 0.8941]], "relaxed_in": "r²SCAN", "starting_structure": "a calculated one from the Alexandria database"}, "ground_state": {"method": "r²SCAN", "program": "dft", "energy_above_hull_meV_per_atom": 52, "magnetic_order": "none"}, "notes_on_the_results": {"notes": ["At Cd, F1 and F2, a coarser mesh of k-points may change the gradient by up to a quarter, or by 0.04 × 10²¹ V/m² where it is small.", "Where the asymmetry is near 1, Vzz's sign and axis say little.", "The remaining notes are on the crystal's structure and ground state.", "The ground state's Fermi level lies about 1.5 eV above a gap of about 3.7 eV, with 1 electron between them for every 19 atoms.", "In our runs, under 1% of the halogen-rich crystals that began from a measured structure were metals without moments. So the real crystal may distort, split its valences or take moments, and have a gap, though HSE06 seldom opened one in such a metal's own structure."]}, "run_times": {"this_property": ["r²SCAN single point with electric field gradients, 2 runs (19 atoms): 15 s (325 k-points) and 19 s (800 k-points) on 16 vCPUs (Intel Xeon)."]}}